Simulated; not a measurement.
{"formula": "Sc6MoO12", "space_group": "R-3", "property": "point defect", "of": {"defect": "Sc vacancy"}, "method": {"name": "HSE06 supercell at one k-point, with the atoms held where r²SCAN left them after a search in PBEsol, and corrected for its size", "program": "VASP 6.6.1, with our DFT code for the band gap and the permittivities, and pydefect 0.10.1 for the correction"}, "notes": ["Charges from +3 to −3 were calculated, in a supercell of 114 atoms whose images lie 11.0 Å apart. There, at one mean-value k-point, away from Γ, VASP relaxed 65 defect structures with PBEsol, and then, with r²SCAN, the best at each charge that the defect held. A relaxation stops, often at its first step in the second functional, once it is predicted to gain under 4 meV more in the first or 8 meV in the second, and that gain is counted. One that runs out of steps may have up to 50 meV left. The size correction (after Kumagai and Oba) uses a static permittivity of 26 to 48 by axis.", "Only the nearest neighbours are listed, so longer bonds may be left out.", "The remaining notes are on the crystal's structure and ground state.", "The gap in r²SCAN is typically 20 to 30% too narrow, by our tests."], "caution": "Some of these results are doubtful; see the notes after them.", "values": {"host_band_gap_eV": 3.8, "stable_charges": null, "transition_levels": [{"charges": "+3/+2", "above_valence_band_eV": 0.97, "below_conduction_band_eV": 2.83}, {"charges": "+2/+1", "above_valence_band_eV": 1.41, "below_conduction_band_eV": 2.39}, {"charges": "+1/0", "above_valence_band_eV": 1.66, "below_conduction_band_eV": 2.14}, {"charges": "0/-3", "above_valence_band_eV": null, "below_conduction_band_eV": null}]}, "structure": {"cell": {"a": 9.228, "c": 8.729}, "sites": [["Sc", "18f", 0.0336, 0.2504, 0.6391], ["Mo", "3a", 0, 0, 0], ["O", "18f", 0.0251, 0.185, 0.8798], ["O", "18f", 0.0245, 0.217, 0.3946]], "relaxed_in": "r²SCAN", "starting_structure": "a calculated one from the Alexandria database"}, "ground_state": {"method": "r²SCAN", "program": "our DFT code", "energy_above_hull_meV_per_atom": 9, "magnetic_order": "none"}, "notes_on_the_results": {"notes": ["VASP then ran HSE06 on eight of the defect's structures and on the perfect cell, with the atoms held. Those are the states that were stable in r²SCAN or might become so, and the hybrid hasn't tested any other charge. The valence-band top is the perfect cell's highest level, moved by r²SCAN's step from its k-point to the true top, and the gap of 3.8 eV is HSE06's by our DFT code.", "The study in r²SCAN has these doubts. The closed shell at a charge of −1 came out unstable beside a stable open one, from whose structure it wasn't started. So a lower form or spin of it may have been missed, and its energy and levels aren't settled. That charge may be the lowest in mid-gap, so the energy there isn't settled. The hybrid ran only on its structures, so a level beside a charge of −1 isn't settled here either.", "As the Fermi level rises through the gap, the defect's charge seems to go from +3 to +2, then +1, then 0, then −3. (+3/+2) lies 0.97 eV above the valence-band top and 2.83 eV below the conduction-band bottom. (+2/+1) lies 1.41 eV above the valence-band top and 2.39 eV below the conduction-band bottom. (+1/0) lies 1.66 eV above the valence-band top and 2.14 eV below the conduction-band bottom. (0/−3) isn't settled, and came out 1.76 eV above the valence-band top and 2.04 eV below the conduction-band bottom. It takes more than one electron at once (negative U), and there the charge −1 lies 0.13 eV higher and −2 lies 0.45 eV higher.", "Counting from the valence-band top, the study from r²SCAN's energies, in the same gap, has (+3/+2) at 0.79 eV; (+2/+1) at 1.37 eV; (+1/0) at 1.48 eV; (0/−3) at 1.59 eV. Not all of that study's levels are settled.", "At a charge of −3, its 6 nearest O (at first 2.03 to 2.21 Å away) move by up to 0.3 Å outwards. At a charge of 0, with one unpaired electron and 92% of the atoms' spin on two O, one O atom nearby moves 1.0 Å, and then has 1 O at 1.35 Å. At a charge of +1, one O atom nearby moves 1.8 Å, into the empty site, and then has 2 O at 1.47 Å. At a charge of +2, with one unpaired electron and 92% of the atoms' spin on three O, one O atom nearby moves 1.7 Å, into the empty site, and then has 2 O at 1.34 to 1.37 Å. At a charge of +3, one O atom nearby moves 1.6 Å towards the site, and then has 2 O at 1.41 to 1.45 Å, while one other O atom moves 1.0 Å towards the site, and 4 atoms have between them formed 3 O–O bonds of 1.41 to 1.48 Å.", "At a charge of +2, HSE06 leaves a force of 1.4 eV/Å, net of any in the perfect cell, on an atom, so that state might gain up to some tenths of an eV by relaxing.", "At a charge of −1 at least one starting structure didn't settle, or rearranged the whole cell, and is left out. At a charge of −1 or above, the vacancy's holes can bond the anions around it in many ways. So further starting structures brought those anions together, or moved one towards the empty site. The most promising new structures, if any, were also relaxed in r²SCAN, and count where it finds them clearly lower. A still lower one isn't ruled out.", "In the study in r²SCAN, the last hole at a charge of +3 is bound hardly more deeply, if at all, than one that traps itself in the perfect crystal, which gains 0.68 eV with its self-interaction avoided. So it may belong or pass to the host, and that charge may not be stable. In such a compound of Mo, HSE06's gap may be too wide as well as too narrow, and the levels' depths err with it."], "on_the_method": {"known_error": "This sort of defect wasn't checked systematically, but donors' levels deeper than 0.1 eV were 0.3 eV from measured ones on average, and anion vacancies' 0.5 eV."}}, "run_times": {"this_property": ["Our DFT code, r²SCAN single point (19 atoms, 54 k-points): 12 s on 4 vCPUs (Intel Xeon 6975P-C).", "Our DFT code, HSE06 single point with band energies (19 atoms, 54 k-points, bands at 6 k-points): 1.7 min on 16 vCPUs (AMD EPYC).", "Our DFT code, r²SCAN single point with band energies (19 atoms, 100 k-points, bands at 4 k-points): 14 s on 4 vCPUs (Intel Xeon Platinum 8488C).", "Our DFT code, r²SCAN DFPT Γ-point phonons, permittivity and Born charges with their ground state (19 atoms, 81 k-points, further k-points of its own for the field's response): 41 s on 16 vCPUs (AMD EPYC).", "pydefect, finite-size charge corrections, 89 runs: 2 to 4 s each on 4 vCPUs, summing to 3.5 min.", "Its runs, timed or not, include those on the perfect crystal, and the semilocal search for the defect's structures."]}}